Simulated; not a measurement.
{"formula": "Ag3ZnIn", "space_group": "P-1", "property": "orbital make-up of the electronic states", "method": {"name": "r²SCAN, with Löwdin's projections of the states", "program": "our DFT code", "known_error": "In our tests on 61 crystals, our DFT code and VASP agreed within 0.05 eV on a centre and 1 point on a share nine times in ten, but another choice of orbitals often changes a share by 10 to 60% of itself, and typically moves a centre by 0.1 eV, or by 0.3 for an early metal's d and 0.7 for a metal's p."}, "notes": ["Our DFT code projects the states on free atoms' orbitals, made orthogonal by Löwdin's method, and our own script averages over energy, so counts and shares are approximate.", "A shell's centre is the mean energy of the middle 80% of its filled states, over all its element's atoms, and its marks are the means around their 10% and 90% points. Its count includes its share of the bonds, so a formally empty shell has one too.", "In our tests against measurement (in arXiv:1505.05245 and arXiv:2007.11150), r²SCAN put the d states of Zn and Cd 1.6 to 3.2 eV too high.", "Energies are from the Fermi level, and states are counted down to −12 eV, or −17 for Zn 3d, In 5s and In 5p. A shell may have gaps between its marks, so its centre is a mean and needn't be a level. Weight in a distant band can pull a mark far out, and the centre too.", "Densities of states are of both spins, and are converged to about 5%, except beside narrow peaks and in dips. Those at the Fermi level are averaged over about 0.1 eV, so beside a steep edge they take in its tail.", "These states are calculated without spin–orbit coupling, which would split In 5p."], "caution": "Some of these results are doubtful; see the notes after them.", "values": {"filled_shells": {"Ag 4d": {"electrons_per_atom": 9.8, "centre_eV": -5.25, "lower_mark_eV": -6.4, "upper_mark_eV": -4.1}, "Zn 3d": {"electrons_per_atom": 10.0, "centre_eV": -7.94, "lower_mark_eV": -8.1, "upper_mark_eV": -7.3}, "In 5s": {"electrons_per_atom": 1.4, "centre_eV": -6.0, "lower_mark_eV": -8.9, "upper_mark_eV": -1.4}, "In 5p": {"electrons_per_atom": 2.8, "centre_eV": -3.5, "lower_mark_eV": -7.2, "upper_mark_eV": -0.7}}, "states_at_the_fermi_level_per_eV_per_atom": 0.22, "mean_states_per_eV_per_atom_in_ranges_from_the_fermi_level": {"−1.5 to 0 eV": 0.27, "−0.3 to 0 eV": 0.2, "0 to 0.3 eV": 0.22, "0 to 1.5 eV": 0.24}, "shares_at_the_fermi_level_percent": {"In 5p": 34, "Ag 4d": 9, "In 5s": 8, "the rest": 49}, "states_at_the_fermi_level_per_eV_per_atom_of_its_element": {"Ag 4d": 0.034, "Zn 3d": 0.005, "In 5s": 0.085, "In 5p": 0.36}}, "structure": {"cell": {"a": 5.481, "b": 6.464, "c": 5.445, "alpha": 107.07, "beta": 85.08, "gamma": 107.05}, "sites": [["Ag", "2i", 0.1831, 0.3855, 0.3687], ["Ag", "2i", 0.1815, 0.8885, 0.3636], ["Ag", "2i", 0.373, 0.7943, 0.7999], ["Zn", "1a", 0, 0, 0], ["Zn", "1c", 0, 0.5, 0], ["In", "2i", 0.395, 0.2851, 0.7736]], "relaxed_in": "r²SCAN", "starting_structure": "a calculated one from the Alexandria database"}, "ground_state": {"method": "r²SCAN", "program": "our DFT code", "energy_above_hull_meV_per_atom": 40, "magnetic_order": "none"}, "notes_on_the_results": {"notes": ["Within 1.5 eV of the Fermi level the density of states, per eV and atom and averaged over about 0.1 eV, is highest (0.31) at −1.35 eV. Within 1.5 eV of the Fermi level it is lowest (0.20) at −0.10 eV.", "The rest of the states lies in shells that aren't named, such as most elements' outer s, or in no orbital, as between the atoms. At the Fermi level it is so large that the named shells are a poor description. Most metals' empty p shells aren't projected on, so their neighbours' counts and shares take in part of that weight.", "The remaining notes are on the crystal's structure and ground state.", "The crystal's relaxation moved far from the starting structure."]}, "run_times": {"this_property": ["Our DFT code, r²SCAN single point with density of states (10 atoms, 294 k-points, 1,859-point k-mesh for the density of states): 2.0 min on 16 vCPUs (Intel Xeon)."]}}